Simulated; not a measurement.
{"formula": "NaSb(CO3)(SO4)", "space_group": "P2_1", "property": "orbital make-up of the electronic states", "method": {"name": "r²SCAN, with Löwdin's projections of the states", "program": "our DFT code", "known_error": "In our tests on 61 crystals, our DFT code and VASP agreed within 0.05 eV on a centre and 1 point on a share nine times in ten, but another choice of orbitals often changes a share by 10 to 60% of itself, and typically moves a centre by 0.1 eV, or by 0.3 for an early metal's d and 0.7 for a metal's p."}, "notes": ["Our DFT code projects the states on free atoms' orbitals, made orthogonal by Löwdin's method, and our own script averages over energy, so counts and shares are approximate.", "A shell's centre is the mean energy of the middle 80% of its filled states, over all its element's atoms, and its marks are the means around their 10% and 90% points. Its count includes its share of the bonds, so a formally empty shell has one too.", "What a shell has below the lowest energy that is counted, as in the 2s bands of N, O and F, is left out, so its count can be short.", "Energies are from the valence-band top, and states are counted down to −12 eV, or −17 for Sb 5s. A shell may have gaps between its marks, so its centre is a mean and needn't be a level. Weight in a distant band can pull a mark far out, and the centre too.", "The shares of the highest filled and the lowest empty state are means over any states that are degenerate with them. Those within 0.3 eV can differ, since a flatter band nearby can outweigh that state.", "The rest of the states lies in shells that aren't named, such as most elements' outer s, or in no orbital, as between the atoms. Most metals' empty p shells aren't projected on, so their neighbours' counts and shares take in part of that weight.", "These states are calculated without spin–orbit coupling, which would split Sb 5p.", "The remaining notes are on the crystal's structure and ground state.", "The gap in r²SCAN is typically 20 to 30% too narrow, by our tests."], "caution": "The crystal's structure or ground state is in some doubt; see the notes after the results.", "values": {"filled_shells": {"Sb 5s": {"electrons_per_atom": 1.7, "centre_eV": -5.97, "lower_mark_eV": -10.3, "upper_mark_eV": -0.4}, "Sb 5p": {"electrons_per_atom": 1.5, "centre_eV": -3.95, "lower_mark_eV": -8.2, "upper_mark_eV": -0.6}, "C 2p": {"electrons_per_atom": 1.4, "centre_eV": -5.56, "lower_mark_eV": -6.7, "upper_mark_eV": -4.3}, "S 3p": {"electrons_per_atom": 1.2, "centre_eV": -6.66, "lower_mark_eV": -8.0, "upper_mark_eV": -4.4}, "O 2p": {"electrons_per_atom": 4.8, "centre_eV": -3.27, "lower_mark_eV": -7.3, "upper_mark_eV": -0.8}}, "shares_within_0.3_eV_of_the_valence_band_top_percent": {"O 2p": 84, "Sb 5s": 9, "Sb 5p": 4, "the rest": 2}, "shares_within_0.3_eV_of_the_conduction_band_bottom_percent": {"Sb 5p": 67, "O 2p": 13, "C 2p": 2, "S 3p": 2, "Sb 5s": 1, "the rest": 16}, "shares_of_the_highest_filled_state_percent": {"O 2p": 73, "Sb 5s": 17, "Sb 5p": 8, "the rest": 2}, "shares_of_the_lowest_empty_state_percent": {"Sb 5p": 69, "O 2p": 11, "C 2p": 2, "S 3p": 1, "the rest": 17}}, "structure": {"cell": {"a": 5.604, "b": 6.687, "c": 9.663, "beta": 93.06}, "sites": [["Na", "2a", 0.268, 0, 0.1909], ["Sb", "2a", 0.1915, 0.7585, 0.63], ["C", "2a", 0.2181, 0.7605, 0.8927], ["S", "2a", 0.2471, 0.278, 0.6051], ["O", "2a", 0.0174, 0.7681, 0.8091], ["O", "2a", 0.0797, 0.4349, 0.656], ["O", "2a", 0.2047, 0.2634, 0.4507], ["O", "2a", 0.1753, 0.0888, 0.6713], ["O", "2a", 0.2209, 0.7817, 0.0171], ["O", "2a", 0.406, 0.729, 0.8178], ["O", "2a", 0.5072, 0.8334, 0.361]], "relaxed_in": "r²SCAN", "starting_structure": "a calculated one from the Materials Project"}, "ground_state": {"method": "r²SCAN", "program": "our DFT code", "energy_above_hull_meV_per_atom": 54, "magnetic_order": "none"}, "notes_on_the_results": {"notes": ["The remaining notes are on the crystal's structure and ground state.", "The crystal's relaxation moved far from the starting structure."]}, "run_times": {"this_property": ["Our DFT code, r²SCAN single point with density of states (22 atoms, 60 k-points, 540-point k-mesh for the density of states): 76 s on 16 vCPUs (Intel Xeon)."]}}